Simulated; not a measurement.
{"formula": "CsGa3", "space_group": "I-4m2", "property": "Seebeck coefficient against doping and temperature", "of": {"carriers": "electrons"}, "method": {"name": "Boltzmann equation at a constant relaxation time, on r²SCAN's bands with spin–orbit coupling", "program": "The DFT code and BoltzTraP2 26.3.1", "known_error": "In our tests on 18 doped crystals with gaps under 1 eV in r²SCAN, it missed 76 measured coefficients by 24 μV/K in the median, and nine in ten by under 100."}, "notes": ["BoltzTraP2 interpolated the bands from 616 k-points that symmetry leaves distinct, and misses further points near the edges by about 3 meV.", "Each mass is that of one parabolic band with as many electrons and the same conductivity or Seebeck coefficient. Those are of the electrons alone, and count the undoped crystal's own among them.", "The values without an axis are for grains of all orientations side by side.", "While one sign of carrier conducts, the coefficient depends on how the relaxation time changes with energy, and not on its length. The second set of values has scattering in proportion to the density of states, which in doped crystals missed measurements by more, nearly always falling short, and sometimes had the wrong sign.", "Doping only moves the Fermi level in the static crystal's bands, which is crude at 10²¹ per cm³. Phonon drag and polarons are left out, and whether the crystal can be so doped or so heated isn't calculated."], "caution": "Some of these results are doubtful; see the notes after them.", "structure": {"cell": {"a": 6.396, "c": 15.265}, "sites": [["Cs", "2a", 0, 0, 0], ["Cs", "4f", 0, 0.5, 0.1274], ["Ga", "2b", 0, 0, 0.5], ["Ga", "8i", 0.2091, 0, 0.2253], ["Ga", "8i", 0.3077, 0, 0.389]], "relaxed_in": "r²SCAN", "starting_structure": "a calculated one from the Materials Project"}, "values": {"net_doping_per_cm3": [1e+18, 1e+19, 1e+20, 1e+21], "seebeck_coefficient_microvolt_per_K": {"300 K": [-424, -242, -100, -32], "600 K": [7, -223, -173, -71], "900 K": [24, -26, -192, -99]}, "seebeck_coefficient_with_scattering_by_density_of_states_microvolt_per_K": {"300 K": [-339, -160, -40, -16], "600 K": [-175, -220, -99, -16], "900 K": [-105, -124, -132, -28]}, "seebeck_coefficient_by_axis_microvolt_per_K": {"a": {"300 K": [-420, -238, -96, -34], "600 K": [45, -203, -171, -73], "900 K": [58, 7, -184, -101]}, "c": {"300 K": [-446, -259, -112, -24], "600 K": [-193, -301, -182, -62], "900 K": [-160, -190, -217, -91]}}, "conductivity_over_relaxation_time_1e18_per_ohm_m_s": {"300 K": [0.13, 1.2, 9.7, 54], "600 K": [0.85, 1.3, 8.5, 55], "900 K": [3.8, 3.9, 8.1, 53]}, "conductivity_over_relaxation_time_by_axis_1e18_per_ohm_m_s": {"a": {"300 K": [0.16, 1.5, 11, 63], "600 K": [1.1, 1.5, 9.8, 64], "900 K": [4.9, 4.9, 9.4, 61]}, "c": {"300 K": [0.074, 0.72, 6.6, 36], "600 K": [0.41, 0.77, 5.9, 37], "900 K": [1.8, 2.0, 5.5, 36]}}, "undoped_seebeck_coefficient_microvolt_per_K": {"300 K": 43, "600 K": 50, "900 K": 29}, "undoped_seebeck_coefficient_with_scattering_by_density_of_states_microvolt_per_K": {"300 K": -314, "600 K": -155, "900 K": -102}, "undoped_seebeck_coefficient_by_axis_microvolt_per_K": {"a": {"300 K": 84, "600 K": 88, "900 K": 64}, "c": {"300 K": -210, "600 K": -160, "900 K": -156}}, "undoped_conductivity_over_relaxation_time_1e18_per_ohm_m_s": {"300 K": 0.016, "600 K": 0.84, "900 K": 3.9}, "undoped_conductivity_over_relaxation_time_by_axis_1e18_per_ohm_m_s": {"a": {"300 K": 0.02, "600 K": 1.1, "900 K": 4.9}, "c": {"300 K": 0.0067, "600 K": 0.39, "900 K": 1.8}}, "undoped_carriers_of_each_sign_per_cm3": {"300 K": 6.1e+16, "600 K": 4.3e+18, "900 K": 2.5e+19}, "fermi_level_above_the_conduction_band_bottom_eV": {"300 K": [-0.06, 0.01, 0.1, 0.34], "600 K": [-0.11, -0.06, 0.07, 0.33], "900 K": [-0.1, -0.09, 0.02, 0.31]}, "conductivity_mass_in_electron_masses": {"300 K": [0.22, 0.23, 0.29, 0.52], "600 K": [0.29, 0.29, 0.33, 0.51], "900 K": [0.36, 0.36, 0.39, 0.54]}, "seebeck_mass_in_electron_masses": {"300 K": [0.61, 0.63, 0.77, 1.1], "600 K": [0.76, 0.76, 0.83, 1.2], "900 K": [0.88, 0.88, 0.91, 1.2]}, "highest_power_factor_over_relaxation_time_1e10_W_per_m_K2_s": {"300 K": 9.9, "600 K": 27, "900 K": 51}, "doping_at_that_power_factor_per_cm3": {"300 K": 6e+19, "600 K": 1e+21, "900 K": 9e+20}, "seebeck_coefficient_at_that_power_factor_microvolt_per_K": {"300 K": -122, "600 K": -71, "900 K": -102}, "with_a_coefficient_of_at_least_100_microvolt_per_K": {"highest_power_factor_over_relaxation_time_1e10_W_per_m_K2_s": {"600 K": 27}, "doping_at_that_power_factor_per_cm3": {"600 K": 2e+20}, "seebeck_coefficient_at_that_power_factor_microvolt_per_K": {"600 K": -134}}, "gap_of_these_bands_eV": 0.3}, "ground_state": {"method": "r²SCAN", "program": "dft", "energy_above_hull_meV_per_atom": 0, "magnetic_order": "none"}, "notes_on_the_results": {"notes": ["The undoped crystal's own electrons and holes change the coefficient by 10 μV/K or more up to 10¹⁹ per cm³ at 600 K and up to 10²⁰ at 900 K, and the second set's often at heavier doping and lower temperature too. Those values, of which some even have their sign reversed, hang on the gap, and on giving electrons and holes the same relaxation time. r²SCAN usually makes a gap too narrow. HSE06 gives these bands a gap of 0.43 eV.", "The bands have a gap of 0.30 eV, against a gap of 0.32 eV without spin–orbit coupling.", "Within 0.3 eV of their bottom, the conduction bands have minima at a point near k = (0.4, 0.4, 1) (4 valleys), at the zone-boundary point k = (0, 0, 1) (one valley, 0.01 eV higher) and at Γ (one valley, 0.08 eV higher). Here k is in the reciprocal axes of the conventional cell. Valleys with a barrier of under 15 meV between them count as one.", "The undoped values hang on the gap, and the coefficient above all on the assumption that electrons and holes have the same relaxation time. At 300, 600 and 900 K the two sets disagree even in its sign, so the bands alone don't settle it. At 300 K they hold only for a perfect crystal, since a real one's defects can outnumber so few carriers.", "The highest power factor is sought among the dopings of 10¹⁷ to 10²¹ per cm³ that give the coefficient the carriers' own sign, and leave the Fermi level within 0.5 eV of the gap. At 600 K it is still rising at one of those limits. At 600 K its coefficient is under 100 μV/K in size, so the carriers' own conduction of heat would leave a poor thermoelectric.", "The remaining notes are on the crystal's structure and ground state.", "In r²SCAN, a gap as narrow as this crystal's is often half the real one, or less."]}, "run_times": {"this_property": ["r²SCAN+SOC single point with band energies, 5 runs (12 atoms, 75 k-points): from 24 s (bands at 20 k-points) to 90 s (bands at 124 k-points) on 16 vCPUs, summing to 6.1 min.", "BoltzTraP2, band interpolation and Boltzmann transport (12 atoms, 18 bands, 616 irreducible k-points): 13 s on 4 vCPUs (AMD EPYC).", "BoltzTraP2, band interpolation and search for valleys (12 atoms, 18 bands, 616 irreducible k-points): 9 s on 4 vCPUs (AMD EPYC).", "Together these used 1.7 vCPU-hours."]}}